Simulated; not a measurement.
{"formula": "Rb3La3PuO8", "space_group": "R-3m", "property": "magnetic ordering temperature, exchange couplings and magnons", "method": {"name": "r²SCAN+U (U = 1 eV on Pu) fit to collinear orders' energies, with a classical Monte Carlo", "program": "The DFT code and UppASD 6.0.2", "known_error": "Our tests had too few crystals with such spins to give its error."}, "notes": ["These values belong to the calculated collinear order, which may well not be the real one, and another order would have others.", "The couplings are from the energies of collinear orders, with the relaxed crystal held. 6 runs were made, in cells of up to 30 atoms. The k-meshes have 18 to 25 points.", "The Curie–Weiss temperature is much rougher than an ordering temperature, and can have the wrong sign where couplings compete.", "With the same couplings, quantum spins S would have mean-field and Curie–Weiss temperatures (S + 1)/S times as large as these classical ones.", "With a U the couplings and magnons may still be too strong. Classical spins order too low, which can hide that in the temperature.", "The remaining notes are on the crystal's structure and ground state.", "r²SCAN+U can choose the wrong magnetic order, or give one to a crystal that really has none."], "caution": "Some of these results are doubtful; see the notes after them.", "structure": {"cell": {"a": 7.377, "c": 19.714}, "sites": [["Rb", "9d", 0.5, 0, 0.5], ["La", "9e", 0.5, 0, 0], ["Pu", "3a", 0, 0, 0], ["O", "6c", 0, 0, 0.2735], ["O", "18h", 0.1551, 0.8449, 0.0556]], "relaxed_in": "r²SCAN+U (U = 1 eV on Pu)", "starting_structure": "a calculated one from the Alexandria database"}, "values": {"curie_temperature_K": null}, "ground_state": {"method": "r²SCAN+U", "program": "dft", "energy_above_hull_meV_per_atom": 28, "magnetic_order": "ferromagnetic", "kind_of_order_is_decided_in_this_method": false}, "notes_on_the_results": {"notes": ["Because of the f moments of Pu, none of the figures below is given as a value.", "They are fitted to E = −Σ J e·e over pairs of unit vectors, so a positive J favours parallel spins. There are 2 couplings, out to 7.8 Å, which take in those of longer bonds. The fit misses the energies by 0.00 meV per spin, where those energies span 0.07 meV per spin. The spins are Pu 4.0 μB, by the orders' net moments. Spin–orbit coupling is left out, and the functional describes the f moments of Pu badly, so what follows may be far from the truth.", "The chief couplings in meV, each with the first atom's number of such neighbours: Pu–Pu +0.01 (6 at 7.38 Å), 0.00 (6 at 7.83 Å).", "All of one atom's couplings add up to: Pu +0.05 meV.", "Cooled in UppASD, the model ends in another collinear order, 0.02 meV per spin below this order. That gain is 47.3% of the cooled state's energy. In that state the Pu–Pu pairs at 7.83 Å that are parallel in this order have a mean cosine of −1.00.", "In a classical Monte Carlo (UppASD) the cooled state orders at 0.30 K, against 0.39 K in mean field. That state isn't the collinear order that was calculated. The Curie–Weiss temperature is +0.21 K for these classical spins.", "The remaining notes are on the crystal's structure and ground state.", "The ground state's moments on plutonium are the spins alone, without the orbital moments that spin–orbit coupling brings. The real moments on plutonium, and their order, may be quite different, or they may vanish.", "The magnetic order is undecided, since the lowest states are too close to rank with confidence. The spins lie 7.4 Å or more apart and hardly couple, so they would be paramagnetic at all but the lowest temperatures."]}, "run_times": {"this_property": ["r²SCAN+U single point, 4 runs (30 atoms, 18 k-points, spin-polarised): 25 to 72 s each on 16 vCPUs (Intel Xeon), summing to 3.2 min.", "r²SCAN+U single point, 2 runs (30 atoms, 25 k-points, spin-polarised): 1.7 to 2.4 min each on 4 vCPUs (Intel Xeon).", "UppASD, classical Heisenberg Monte Carlo temperature scan with the model's ground state (1 spin and 6 couplings per cell, supercells of some thousands of spins): 29 s on 16 vCPUs (AMD EPYC).", "Together these used 75 vCPU-minutes."]}}